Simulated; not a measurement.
{"series": "Knocking Al, kicked with any ligands of its own, off bare α-Al₂O₃(0001), along the normal, after a modification (4 in the cell, or 2.9 per nm²)", "what_changes": "the modifier, and with it the site", "about": "These values are gathered from the members' own records, and the series may have further members that aren't given here. A pair of members is compared in the methods that have both. The methods disagree on it if two put it in opposite orders, each by more than any stated margin, and it's otherwise too close to tell if one is within that margin. Signs are counted likewise. A percentage is null where the mean size is within the margin. Agreement between methods doesn't show that they're right.", "quantities": [{"quantity": "the least kick that takes it off, in eV", "methods_and_checks": ["Molecular dynamics in r²SCAN in VASP, on few k-points, with each threshold found to within 3%. Where surfaces are compared, each has one site, chosen for its few bonds to the host, and beside a foreign atom if any is. It needn't be the easiest site. A group's atoms all get the same velocity, and the threshold for a recoil of just one of them could be quite different. A sample was searched again in other functionals. Three thresholds in r²SCAN were checked against electron-beam damage. A threshold's largest part is the energy to free an atom, which was checked by 24 elements' cohesive energies, without zero-point or spin–orbit terms. In r²SCAN those are a mean of 0.36 eV (6%) off, and the differences between elements 0.51 eV (25%), of which 94% have the right sign. The three thresholds meet the marks that were set beforehand, and those differences miss theirs, of 20%. Neither check has a surface of this sort, so it's unchecked."], "members": [{"member": "O replaced by 2 Br: AlBr from atom 129, with 4 bonds to Br and O", "note": "A weaker kick tears the group apart, so this doesn't show how strongly its leading atom is held. Its own record lists doubts.", "r²SCAN": 21.0}, {"member": "O replaced by 2 Cl: AlCl from atom 130, with 4 bonds to Cl and O", "note": "AlCl₃ leaves. After a weaker kick it comes back while moving fast sideways, and might then bounce off. Its own record lists doubts.", "r²SCAN": 9.01}]}, {"quantity": "the frozen removal energy, in eV", "methods_and_checks": ["In VASP, on few k-points. The energy to take the kicked atoms far away with every atom frozen, theirs and the slab's, as single points on the r²SCAN structure. The slab and the free atoms are each neutral, and each the lowest that a few starting spins led to. The other methods start from r²SCAN's electronic states, and only rVV10 has long-range dispersion. Nothing relaxes, so it's more than a desorption energy. It can't be measured."], "members": [{"member": "O replaced by 2 Br: AlBr from atom 129, with 4 bonds to Br and O", "note": "Its own record lists doubts.", "r²SCAN": 10.22, "r²SCAN+rVV10": 10.51, "PBEsol": 9.7, "RPBE": 8.48, "HSE06": 10.4}, {"member": "O replaced by 2 Cl: AlCl from atom 130, with 4 bonds to Cl and O", "note": "Its own record lists doubts.", "r²SCAN": 10.1, "r²SCAN+rVV10": 10.44, "PBEsol": 9.65, "RPBE": 8.28, "HSE06": 10.06}], "agreement": {"margin": 0.1, "all methods": {"on_each_member's_sign": {"agree": 2, "disagree": 0}, "on_each_pair's_order": {"agree": 0, "disagree": 0, "too_close_to_tell": 1}}, "r²SCAN+rVV10 against r²SCAN": {"on_each_member's_sign": {"agree": 2, "disagree": 0}, "on_each_pair's_order": {"agree": 0, "disagree": 0, "too_close_to_tell": 1}, "mean_difference": 0.315, "mean_absolute_difference_as_percent_of_the_mean_size": 3.1, "mean_absolute_difference_in_changes_between_members_as_percent_of_their_mean_size": 41.7}, "PBEsol against r²SCAN": {"on_each_member's_sign": {"agree": 2, "disagree": 0}, "on_each_pair's_order": {"agree": 0, "disagree": 0, "too_close_to_tell": 1}, "mean_difference": -0.485, "mean_absolute_difference_as_percent_of_the_mean_size": 4.8, "mean_absolute_difference_in_changes_between_members_as_percent_of_their_mean_size": 58.3}, "RPBE against r²SCAN": {"on_each_member's_sign": {"agree": 2, "disagree": 0}, "on_each_pair's_order": {"agree": 1, "disagree": 0}, "mean_difference": -1.78, "mean_absolute_difference_as_percent_of_the_mean_size": 17.5, "mean_absolute_difference_in_changes_between_members_as_percent_of_their_mean_size": 66.7}, "HSE06 against r²SCAN": {"on_each_member's_sign": {"agree": 2, "disagree": 0}, "on_each_pair's_order": {"agree": 1, "disagree": 0}, "mean_difference": 0.07, "mean_absolute_difference_as_percent_of_the_mean_size": 1.1, "mean_absolute_difference_in_changes_between_members_as_percent_of_their_mean_size": 183.3}}}]}